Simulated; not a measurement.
{"formula": "C2H6CdCl2N10", "space_group": "P2_1/c", "property": "orbital make-up of the electronic states", "method": {"name": "r²SCAN+rVV10, with Löwdin's projections of the states", "program": "our DFT code", "known_error": "In our tests on 61 crystals, our DFT code and VASP agreed within 0.05 eV on a centre and 1 point on a share nine times in ten, but another choice of orbitals often changes a share by 10 to 60% of itself, and typically moves a centre by 0.1 eV, or by 0.3 for an early metal's d and 0.7 for a metal's p."}, "notes": ["Our DFT code projects the states on free atoms' orbitals, made orthogonal by Löwdin's method, and our own script averages over energy, so counts and shares are approximate.", "A shell's centre is the mean energy of the middle 80% of its filled states, over all its element's atoms, and its marks are the means around their 10% and 90% points. Its count includes its share of the bonds, so a formally empty shell has one too.", "In our tests against measurement (in arXiv:1505.05245 and arXiv:2007.11150), r²SCAN put the d states of Zn and Cd 1.6 to 3.2 eV too high.", "Energies are from the valence-band top, and states are counted down to −12 eV, or −17 for Cd 4d. A shell may have gaps between its marks, so its centre is a mean and needn't be a level. Weight in a distant band can pull a mark far out, and the centre too.", "The shares of the highest filled and the lowest empty state are means over any states that are degenerate with them. Those within 0.3 eV can differ, since a flatter band nearby can outweigh that state.", "The rest of the states lies in shells that aren't named, such as most elements' outer s, or in no orbital, as between the atoms. Most metals' empty p shells aren't projected on, so their neighbours' counts and shares take in part of that weight.", "The remaining notes are on the crystal's structure and ground state.", "The gap in r²SCAN+rVV10 is typically 20 to 30% too narrow, by our tests."], "caution": "Some of these results are doubtful; see the notes after them.", "values": {"filled_shells": {"Cd 4d": {"electrons_per_atom": 10.0, "centre_eV": -6.43, "lower_mark_eV": -6.8, "upper_mark_eV": -5.5}, "C 2p": {"electrons_per_atom": 2.0, "centre_eV": -6.66, "lower_mark_eV": -11.5, "upper_mark_eV": -2.7}, "N 2p": {"electrons_per_atom": 3.5, "centre_eV": -5.08, "lower_mark_eV": -10.7, "upper_mark_eV": -0.7}, "H 1s": {"electrons_per_atom": 0.5, "centre_eV": -8.02, "lower_mark_eV": -11.2, "upper_mark_eV": -5.4}, "Cl 3p": {"electrons_per_atom": 5.7, "centre_eV": -1.33, "lower_mark_eV": -3.1, "upper_mark_eV": -0.5}}, "shares_within_0.3_eV_of_the_valence_band_top_percent": {"N 2p": 83, "Cl 3p": 12, "C 2p": 2, "Cd 4d": 1, "the rest": 2}, "shares_within_0.3_eV_of_the_conduction_band_bottom_percent": {"N 2p": 94, "C 2p": 1, "the rest": 5}, "shares_of_the_highest_filled_state_percent": {"N 2p": 87, "Cl 3p": 8, "C 2p": 3, "Cd 4d": 1, "the rest": 2}, "shares_of_the_lowest_empty_state_percent": {"N 2p": 93, "C 2p": 2, "the rest": 5}}, "structure": {"cell": {"a": 3.677, "b": 16.518, "c": 8.301, "beta": 109.66}, "sites": [["Cd", "2a", 0, 0, 0], ["C", "4e", 0.3795, 0.1544, 0.2846], ["N", "4e", 0.0522, 0.6924, 0.4497], ["N", "4e", 0.0858, 0.2421, 0.6301], ["N", "4e", 0.1182, 0.1266, 0.1396], ["N", "4e", 0.3577, 0.236, 0.2779], ["N", "4e", 0.3954, 0.6101, 0.0866], ["H", "4e", 0.1902, 0.6378, -0.0118], ["H", "4e", 0.3564, 0.5514, 0.1126], ["H", "4e", 0.5283, 0.2218, 0.8617], ["Cl", "4e", 0.3407, 0.0552, 0.7906]], "relaxed_in": "r²SCAN+rVV10", "starting_structure": "a measured one from the Crystallography Open Database"}, "ground_state": {"method": "r²SCAN+rVV10", "program": "our DFT code", "energy_above_hull_meV_per_atom": 198, "magnetic_order": "none"}, "notes_on_the_results": {"notes": ["What a shell has below the lowest energy that is counted, as in the 2s bands of N, O and F, is left out, so its count can be short. That limit may run through a band here, so the marks and centres of C 2p, N 2p and H 1s may depend on it."]}, "run_times": {"this_property": ["Our DFT code, r²SCAN+rVV10 single point with density of states (42 atoms, 84 k-points, 420-point k-mesh for the density of states): 78 s on 16 vCPUs (AMD EPYC)."]}}